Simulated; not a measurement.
{"subject": "A step of wet etching: the Ge–Ge bond of GeH₃–GeH₃, attacked in water by H₂O₂, as an oxidant, with 3 further water molecules", "context": "The cluster is a free molecule that stands for one site of germanium, with no lattice to hold it. The etchant is met in peroxide baths. Clusters and etchants are crossed systematically, so this needn't be a workable etch, and one step's rate isn't a film's etch rate.", "cluster_smiles": "[GeH3:1][GeH3:2]", "etchant_smiles": "[OH:3][OH:4]", "numbered_atoms": "1 is the centre, 2 leaves it, and 3 or an atom like it attacks, and parts from 4. Protons on N, O, S and halogens are free to move, so the names are of the starting forms.", "total_charge": 0, "method": {"search": "A learned potential (OrbMol-v2), with a correction for the solvent that we fitted to DFT, searched at random for the complexes, intermediates and saddles, with protons passing directly or by way of the other molecules. It kept only paths on which the named etchant breaks the named bond, though a water may bind the centre too, and which leave the cluster's other bonds whole. So an attack by another of the molecules, on another bond or on a capping group may be faster. Most of that search ran on a quicker network that we taught to copy the potential, which then refined the lowest. A further search sought only a 1,2-shift, in which the oxidant's O binds one end of the bond, and the other end moves on to it as the oxidant splits. All structures are closed shells, so no path by way of radicals, or of the solid's own electrons and holes, was searched.", "structures_and_vibrations": "B3LYP-D4 in PySCF, in a C-PCM continuum of water with SMD's radii (but at least 2 Å for metals), then converged the lowest candidates, followed each saddle downhill to both its ends by relaxations in short steps, and gave the vibrations, by differences of its forces. Its basis is def2-SVP on H to F, and def2-TZVP on heavier atoms without the main groups' f functions, with diffuse functions on N, chalcogens and halogens. Every structure, vibration and energy here is from DFT or beyond. ", "energies": "Final energies are single points by PySCF, in the def2-TZVPD basis with density fitting, in SMD's continuum of water at 25 °C, with SMD18's radii for Br and I and at least 2 Å for each metal. Elements past Kr have def2's scalar-relativistic core potentials, and there is no other relativity, no spin–orbit coupling and no counterpoise correction. The second continuum is C-PCM, with 1.2 times the van der Waals radii (1.32 Å for H, and at least 2.4 Å for metals) and no surface tensions. The values in a vacuum are on the same structures. There most ions with two or more negative charges don't bind their last electrons, which only the basis holds in. CCSD(T) is a composite estimate of its basis limit in a vacuum, with ωB97M-V's solvation energy added: Hartree–Fock in quadruple zeta, MP2's correlation extrapolated from triple and quadruple zeta (both by PySCF), and Psi4's DLPNO-CCSD(T) less its local MP2 in triple zeta, with its normal cut-offs, but for a tight one on pairs and looser ones on triples. The bases are jun-cc-pV(n+d)Z for H, B to F and Al to Cl, cc-pwCVnZ for the d block, and aug-cc-pwCVnZ less its highest diffuse shell for the heavier p block, with core potentials from Cu on. The d block's outer cores and the heavier p block's d shells are correlated, and other cores are frozen. On 14 small reactions of ours, the local approximation was 0.014 eV (0.6% of their mean size) from canonical CCSD(T) on average, and at most 0.04 eV (3%), and bound every complex a little too weakly.", "charges_and_bond_orders": "Charges, Wiberg's bond orders (both in intrinsic atomic orbitals) and frontier levels are ωB97M-V's in SMD. Atoms are numbered by their lines in that point's own structure, and angles are in degrees.", "free_energies": "A free energy adds to each method's energy the zero-point and thermal terms of a rigid rotor and harmonic oscillator, with Grimme's free-rotor entropy for soft modes, at 1 mol/L. Each state is the lowest arrangement that was found for it, with no symmetry number or entropy of conformers, so values are for one bond. Changes of conformer and of hydrogen bonds, the moves of protons away from an intermediate's centre or within the reactants' and products' complexes, and a metal's uptake of water are all taken to be fast.", "barriers_and_rates": "The barrier is the largest rise in free energy along the path, from the separate reactants, their complex, or any intermediate that is reached before that rise's top. B3LYP-D4, with estimated thermal terms, judges which minima off the path are so reached. But where such a minimum seemed deep enough to raise the barrier, and its way in lay within about 30 kJ/mol of that top, ωB97M-V at 25 °C settles it for all methods. Every method's barrier is along the path that is lowest by ωB97M-V, which needn't be its own lowest. Rates are Eyring's, with no tunnelling or recrossing. The continuum is that of pure water at 25 °C at every temperature, which is a rough stand-in for a hot or concentrated bath, and its own entropy is counted in the energy. Bringing molecules together costs a gas's entropy here, so a barrier from the separate reactants probably grows too fast with temperature, by roughly 15 kJ/mol in 100 K, and these rates give no reliable activation energy."}, "known_errors": "These calculations missed their check against measurements, in every method. On 31 measured rates of molecules in water, ωB97M-V's barriers are 13 kJ/mol (17%) off on average, which is over a hundredfold in rate. It orders 49 of 53 clearly different pairs of molecules' rates rightly, but its differences are about as far off as the measured ones are large. Against 19 etch rates of Si, Ge and their compounds, each taken as one site's barrier, it's 27 kJ/mol (30%) off, and orders only 16 of 21 clear pairs rightly, so it doesn't predict selectivities. Its 22 activation energies are 30 kJ/mol (51%) too low on average. No molecule tested an oxidation, fluoride's attack on Si, or any bond of Si or Ge but Si–O, and nothing tested HfO₂, ZrO₂, a low-k film or any III–V compound but AlN. For bonds of Ge, ωB97M-V rightly makes SiGe slower than Si in TMAH, but with a barrier 40 kJ/mol (46%) too high. That of Ge in H₂O₂ is 57 (83%) too high, which wrongly makes it slower than Si there, though it really etches far faster. In our oxidations by peroxides, ωB97M-V is on average 14 kJ/mol (about 12% of the barrier) above CCSD(T) at 100 highest saddles whose O–O is over 1.7 Å, by up to 49, but on average level with it at 292 shorter ones. So a barrier with a long O–O is probably too high, and its choice between two mechanisms with unlike O–O lengths is unreliable. The products' complex is the lowest oxidised form that was found, which may lie further steps beyond the last saddle. In our own tests, three new searches in place of the one, with an earlier and less thorough way of following them up, moved 102 barriers by 4 kJ/mol (6%) on average, 13 of them by over 10, and by at most 26. Converging and vibrating the structures again in a triple-zeta basis on every atom moved 21 smaller cases' barriers by 1.2 kJ/mol (1.4%) on average, and by at most 4. The forces leave out the grid's response. Adding it, on a finer grid, moved 34 structures' free energies by 0.3 kJ/mol on average (0.4% of a typical barrier), and by at most 3.", "separate_reactants": {"about": "The zero of every level is the cluster alone at 1 mol/L, and the etchant together with its waters at 1 mol/L, each in the continuum.", "cluster": {"centre": "Ge1", "centre's_charge": 0.27, "centre's_neighbours": [{"atoms": "Ge1–Ge2", "group": "GeH₃, which leaves", "length_ang": 2.433, "bond_order": 1.0, "charge": 0.27}, {"atoms": "Ge1–H3", "group": "H", "length_ang": 1.543, "bond_order": 0.97, "charge": -0.09, "angle_from_the_leaving_atom": 111}, {"atoms": "Ge1–H4", "group": "H", "length_ang": 1.543, "bond_order": 0.97, "charge": -0.09, "angle_from_the_leaving_atom": 111}, {"atoms": "Ge1–H5", "group": "H", "length_ang": 1.543, "bond_order": 0.97, "charge": -0.09, "angle_from_the_leaving_atom": 111}], "highest_filled_eV": -9.832, "lowest_empty_eV": 1.434}, "etchant_with_its_waters": {"molecules": "H₂O₂ + 3 H₂O", "highest_filled_eV": -10.452}}, "mechanism": "oxidation in one step", "lowest_path_found": [{"point": "the reactants' complex", "molecules": "Ge₂H₆ + H₂O₂ + 3 H₂O", "free_energy_at_25_C_kJ_per_mol": {"ωB97M-V": 28.9, "PBE0-D3(BJ)": 28.6, "r²SCAN-D4": 28.8, "LC-ωPBE-D3(BJ)": 28.6, "ωB97M-V in C-PCM": 39.1}, "energy_without_thermal_terms_by_ωB97M-V_kJ_per_mol": -19.0, "centre": "Ge1", "centre's_charge": 0.27, "centre's_neighbours": [{"atoms": "Ge1–Ge2", "group": "GeH₃, which leaves", "length_ang": 2.434, "bond_order": 1.0, "charge": 0.26}, {"atoms": "Ge1–H8", "group": "H", "length_ang": 1.544, "bond_order": 0.97, "charge": -0.09, "angle_from_the_leaving_atom": 110}, {"atoms": "Ge1–H9", "group": "H", "length_ang": 1.542, "bond_order": 0.97, "charge": -0.09, "angle_from_the_leaving_atom": 111}, {"atoms": "Ge1–H10", "group": "H", "length_ang": 1.541, "bond_order": 0.97, "charge": -0.09, "angle_from_the_leaving_atom": 112}]}, {"point": "saddle 1", "what": "Between the two ends of its descents, Ge1–O3 forms, Ge2–O3 forms, Ge1–Ge2 breaks and O3–O4 breaks.", "unstable_mode_per_cm": "497i", "that_mode_mostly_changes": ["O3–O4", "Ge1–O3", "Ge2–O3"], "free_energy_at_25_C_kJ_per_mol": {"ωB97M-V": 171.6, "PBE0-D3(BJ)": 162.3, "r²SCAN-D4": 136.0, "LC-ωPBE-D3(BJ)": 195.5, "ωB97M-V in C-PCM": 174.0}, "energy_without_thermal_terms_by_ωB97M-V_kJ_per_mol": 124.8, "centre": "Ge1", "centre's_charge": 0.32, "centre's_neighbours": [{"atoms": "Ge1–Ge2", "group": "GeH₃(O), which leaves", "length_ang": 2.537, "bond_order": 0.79, "charge": 0.36}, {"atoms": "Ge1–O3", "group": "O(Ge)(O)", "length_ang": 2.409, "bond_order": 0.21, "charge": -0.54, "hydrogen_bonds_accepted": 1, "angle_from_the_leaving_atom": 55}, {"atoms": "Ge1–H8", "group": "H", "length_ang": 1.542, "bond_order": 0.96, "charge": -0.1, "angle_from_the_leaving_atom": 114}, {"atoms": "Ge1–H9", "group": "H", "length_ang": 1.54, "bond_order": 0.96, "charge": -0.09, "angle_from_the_leaving_atom": 121}, {"atoms": "Ge1–H10", "group": "H", "length_ang": 1.56, "bond_order": 0.91, "charge": -0.13, "angle_from_the_leaving_atom": 99}], "other_changing_bonds": [{"atoms": "Ge2–O3", "length_ang": 2.298, "bond_order": 0.25}, {"atoms": "O3–O4", "length_ang": 1.667, "bond_order": 0.72}], "other_imaginary_modes_counted_as_real_per_cm": ["16i"]}, {"point": "the products' complex", "molecules": "Ge₂H₆O + 4 H₂O", "free_energy_at_25_C_kJ_per_mol": {"ωB97M-V": -331.2, "PBE0-D3(BJ)": -316.7, "r²SCAN-D4": -326.8, "LC-ωPBE-D3(BJ)": -328.1, "ωB97M-V in C-PCM": -318.8}, "energy_without_thermal_terms_by_ωB97M-V_kJ_per_mol": -383.0, "centre": "Ge1", "centre's_charge": 0.81, "centre's_neighbours": [{"atoms": "Ge1–Ge2", "group": "GeH₃(O), which leaves", "length_ang": 3.256, "bond_order": 0, "charge": 0.81}, {"atoms": "Ge1–O4", "group": "O(Ge)", "length_ang": 1.827, "bond_order": 0.72, "charge": -0.9, "hydrogen_bonds_accepted": 2}, {"atoms": "Ge1–H8", "group": "H", "length_ang": 1.537, "bond_order": 0.94, "charge": -0.1}, {"atoms": "Ge1–H9", "group": "H", "length_ang": 1.533, "bond_order": 0.95, "charge": -0.09}, {"atoms": "Ge1–H10", "group": "H", "length_ang": 1.538, "bond_order": 0.94, "charge": -0.1}]}], "barrier": {"at_25_C_kJ_per_mol": {"ωB97M-V": 171.6, "PBE0-D3(BJ)": 162.3, "r²SCAN-D4": 136.0, "LC-ωPBE-D3(BJ)": 195.5, "ωB97M-V in C-PCM": 174.0}, "range_over_the_methods_kJ_per_mol": 59.5, "that_range_as_percent_of_ωB97M-V's_barrier": 35, "by_ωB97M-V_it_runs": "from the separate reactants to saddle 1", "its_parts_by_ωB97M-V_kJ_per_mol": {"energy_in_a_vacuum": 88.6, "the_continuum": 36.3, "zero_point_energy": -0.1, "thermal_enthalpy": 0.9, "minus_T_times_entropy": 46.0}, "the_same_rise_by_the_structures'_B3LYP-D4_kJ_per_mol": 162.9}, "rates": [{"celsius": 25, "barrier_by_ωB97M-V_kJ_per_mol": 171.6, "log10_of_the_rate_per_second_with_1_mol_per_L_of_etchant": {"ωB97M-V": -17.3, "PBE0-D3(BJ)": -15.6, "r²SCAN-D4": -11.0, "LC-ωPBE-D3(BJ)": -21.5, "ωB97M-V in C-PCM": -17.7}, "log10_of_the_dilute_rate_constant_from_the_separate_reactants_by_ωB97M-V_L_per_mol_s": -17.3}, {"celsius": 80, "barrier_by_ωB97M-V_kJ_per_mol": 180.7, "log10_of_the_rate_per_second_with_1_mol_per_L_of_etchant": {"ωB97M-V": -13.9, "PBE0-D3(BJ)": -12.5, "r²SCAN-D4": -8.6, "LC-ωPBE-D3(BJ)": -17.4, "ωB97M-V in C-PCM": -14.2}}], "rival_saddles": [{"between_the_same_states_as": "saddle 1", "point": "saddle 2", "what": "Between the two ends of its descents, Ge1–O4 forms, Ge2–O4 forms, Ge1–Ge2 breaks, O3–O4 breaks, H15 moves from O4 to O6, H16 moves from O5 to O3, H18 moves from O6 to O7 and H21 moves from O7 to O5.", "unstable_mode_per_cm": "561i", "that_mode_mostly_changes": ["O3–O4", "Ge2–O4", "Ge1–O4"], "free_energy_at_25_C_kJ_per_mol": {"ωB97M-V": 183.1, "PBE0-D3(BJ)": 156.2, "r²SCAN-D4": 113.6, "LC-ωPBE-D3(BJ)": 213.0, "ωB97M-V in C-PCM": 182.9}, "energy_without_thermal_terms_by_ωB97M-V_kJ_per_mol": 137.5, "centre": "Ge1", "centre's_charge": 0.39, "centre's_neighbours": [{"atoms": "Ge1–Ge2", "group": "GeH₃(O), which leaves", "length_ang": 2.642, "bond_order": 0.63, "charge": 0.4}, {"atoms": "Ge1–O4", "group": "OH(Ge)(O)", "length_ang": 2.332, "bond_order": 0.28, "charge": -0.45, "hydrogen_bonds_accepted": 0, "angle_from_the_leaving_atom": 55}, {"atoms": "Ge1–H8", "group": "H", "length_ang": 1.535, "bond_order": 0.96, "charge": -0.08, "angle_from_the_leaving_atom": 123}, {"atoms": "Ge1–H9", "group": "H", "length_ang": 1.554, "bond_order": 0.91, "charge": -0.11, "angle_from_the_leaving_atom": 93}, {"atoms": "Ge1–H10", "group": "H", "length_ang": 1.536, "bond_order": 0.97, "charge": -0.08, "angle_from_the_leaving_atom": 109}], "other_changing_bonds": [{"atoms": "Ge2–O4", "length_ang": 2.301, "bond_order": 0.28}, {"atoms": "O3–O4", "length_ang": 1.798, "bond_order": 0.61}]}], "net_reaction": {"about": "That bond's reaction with the neutral reagent, between separate molecules in the continuum with no explicit water, each at 1 mol/L but for water, which is pure. The path's own products may differ from these, as by taking up water. Against eight measured equilibria, ωB97M-V's net reactions are 28 kJ/mol (109%) too favourable for the four in which HF replaces a borate's OH, and 6 (47%) off on average for the rest.", "smiles": "OO + [GeH3][GeH3] >> O + [GeH3][O][GeH3]", "free_energy_at_25_C_kJ_per_mol": {"ωB97M-V": -346.6, "PBE0-D3(BJ)": -330.4, "r²SCAN-D4": -339.3, "LC-ωPBE-D3(BJ)": -344.6, "CCSD(T)": -353.3, "ωB97M-V in C-PCM": -341.0}, "energy_without_thermal_terms_by_ωB97M-V_kJ_per_mol": -359.5}, "starts_in_the_search": 14832, "doubts": ["Some of these results are doubtful; see the notes after them."], "series": ["Ge–GeH₃, with H or GeH₃ on the centre, in which what changes is the number of GeH₃ groups on the centre", "Ge–GeH₃, with H or OH on the centre, in which what changes is the number of OH groups on the centre", "Ge–GeH₃, with H or F on the centre, in which what changes is the number of F groups on the centre", "MH₃–M′H₃, in which what changes is the elements M and M′", "GeH₃–GeH₃ with each etchant"], "structures_ang": {"the separate cluster": ["Ge -0.333 -0.964 0.664", "Ge 0.333 0.964 -0.664", "H 0.904 -1.778 1.098", "H -1.261 -1.890 -0.148", "H -1.086 -0.516 1.933", "H -0.903 1.782 -1.091", "H 1.267 1.886 0.146", "H 1.079 0.516 -1.937"], "the reactants' complex": ["Ge -2.440 -1.292 1.003", "Ge -0.179 -1.105 1.883", "O -0.838 0.502 -2.642", "O -0.436 -0.785 -2.125", "O 2.199 -0.285 -1.818", "O 1.975 1.547 0.258", "O -0.681 2.014 -0.420", "H -3.451 -1.407 2.164", "H -2.578 -2.550 0.121", "H -2.824 -0.061 0.159", "H 0.873 -1.390 0.795", "H 0.027 -2.122 3.027", "H 0.078 0.306 2.450", "H -0.836 1.075 -1.824", "H 2.583 2.303 0.284", "H 0.551 -0.681 -2.032", "H 2.715 -1.049 -1.518", "H 2.205 0.342 -1.058", "H 2.026 1.148 1.142", "H 0.250 1.889 -0.123", "H -1.222 1.603 0.272"], "saddle 1": ["Ge -2.659 -0.530 -0.337", "Ge -0.870 -1.311 1.282", "O -0.443 0.402 -0.188", "O 0.659 1.623 -0.459", "O 0.790 2.341 2.046", "O 0.620 -1.133 -2.224", "O 2.721 0.195 -1.165", "H -3.269 0.840 0.021", "H -2.445 -0.635 -1.858", "H -3.756 -1.588 -0.002", "H 0.425 -1.989 0.796", "H -1.695 -2.486 1.919", "H -0.589 -0.359 2.464", "H 0.770 1.937 0.497", "H 1.510 1.120 -0.703", "H 0.479 1.564 2.541", "H 1.685 2.509 2.381", "H 0.136 -0.636 -1.513", "H 0.500 -2.068 -1.999", "H 3.285 0.631 -1.823", "H 2.147 -0.430 -1.675"], "the products' complex": ["Ge -0.230 -2.337 0.936", "Ge 2.047 -1.111 -1.042", "O 0.449 1.450 1.332", "O 0.535 -0.985 -0.026", "O 0.171 2.757 -1.176", "O -2.331 1.298 1.319", "O -1.471 0.512 -1.274", "H -0.630 -3.437 -0.061", "H -1.439 -1.675 1.607", "H 0.819 -2.830 1.946", "H 3.203 -1.484 -0.100", "H 2.201 0.289 -1.649", "H 1.796 -2.195 -2.103", "H 0.545 0.555 0.931", "H -0.767 -0.083 -0.927", "H 0.472 2.040 0.548", "H 0.951 2.598 -1.728", "H -1.355 1.372 1.460", "H -2.591 0.507 1.815", "H -0.423 1.986 -1.350", "H -1.954 0.769 -0.458"], "saddle 2": ["Ge 1.182 2.605 0.214", "Ge 0.390 0.998 -1.727", "O -1.684 0.158 1.444", "O -0.399 0.905 0.432", "O -2.162 -1.738 -0.403", "O 1.215 -0.944 1.383", "O 0.141 -3.102 0.133", "H 1.798 2.104 1.528", "H 2.330 3.219 -0.634", "H 0.103 3.673 0.449", "H -1.026 1.360 -2.198", "H 0.627 -0.516 -1.674", "H 1.414 1.597 -2.736", "H -2.291 0.912 1.363", "H 0.254 0.210 0.793", "H -2.044 -1.003 0.260", "H -2.057 -1.313 -1.268", "H 0.899 -1.783 0.955", "H 2.119 -0.815 1.059", "H -0.080 -3.844 0.716", "H -0.729 -2.679 -0.091"]}, "notes_on_the_results": {"doubts": ["By PBE0-D3(BJ) and r²SCAN-D4, saddle 2 is lower than saddle 1, so their own lowest path would cross that one."]}, "run_times": ["search by a learned potential (OrbMol-v2) plus a model of solvation, 3 runs (13 to 21 atoms): 121 to 1,706 s each on 16 vCPUs (AMD EPYC, Intel Xeon).", "convergence of saddles, with the descents to their ends, by B3LYP-D4 in C-PCM water, in PySCF, 3 runs (21 atoms): 583 to 862 s each on 8 vCPUs (AMD EPYC, Intel Xeon).", "relaxation of the lowest candidates by B3LYP-D4 in C-PCM water, in PySCF, 2 runs (21 atoms): 288 to 439 s each on 8 vCPUs (AMD EPYC, Intel Xeon).", "search by a learned potential (OrbMol-v2) plus a model of solvation, 2 runs (21 atoms): 230 to 319 s each on 32 vCPUs (AMD EPYC).", "vibrations by B3LYP-D4 in C-PCM water, in PySCF, 4 runs (21 atoms): 365 to 497 s each on 16 vCPUs (AMD EPYC).", "def2-TZVPD single points in PySCF, in four functionals in SMD water, and in ωB97M-V also in C-PCM and a vacuum, 10 runs (3 to 21 atoms): 18 to 676 s each on 4 vCPUs (AMD EPYC, Intel Xeon).", "search by a learned potential (OrbMol-v2) plus a model of solvation, 4 runs (3 to 9 atoms): 10 to 60 s each on 4 vCPUs (AMD EPYC).", "relaxation of the lowest candidates by B3LYP-D4 in C-PCM water, in PySCF, 5 runs (3 to 13 atoms): 17 to 130 s each on 4 vCPUs (AMD EPYC, Intel Xeon).", "vibrations by B3LYP-D4 in C-PCM water, in PySCF, 5 runs (3 to 13 atoms): 7 to 184 s each on 4 vCPUs (AMD EPYC, Intel Xeon)."]}